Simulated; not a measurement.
{"formula": "Co3Ni", "space_group": "Pmmn", "property": "magnetic ground state among collinear orders", "method": {"name": "r²SCAN", "program": "dft", "known_error": "On metals of V to Ni other than oxides and halides in our tests, it told rightly whether a magnet has a net moment or is an antiferromagnet in 82 of 96, made strong magnets' net moments 14% too large on average, and gave moments to 13 of 22 that have no magnetic order. Its competing phases and elements may have used one too. Put on one zero, their energies agreed within 0.13 meV per atom in nine of ten, but about one magnetic run in fifty ended in another state."}, "notes": ["The moments are spins alone, and a site's is that within a sphere whose radius is about 0.4 of its atom's shortest bond.", "A label such as Co1 counts that element's sites, in the structure's order.", "Moments that are too large can reverse the polarisation's sign, as they do in iron.", "r²SCAN puts the magnetic metals Cr, Fe and Co too low in energy beside many of their compounds, so one that has been made can seem unstable, most of all where that element is among its competing phases.", "In our tests r²SCAN made most magnetic metals' net moments too large, a few by over half. A weak moment can be several times too large, and even a large one may not be real."], "caution": "Some of these results are doubtful; see the notes after them.", "values": {"magnetic_order": "ferromagnetic", "kind_of_order_is_decided_in_this_method": true, "net_moment_μB_per_formula_unit": 5.99, "magnetisation_T": 1.65, "site_moments_μB": {"Co1": 1.9, "Co2": 1.93, "Ni": 0.71}, "spin_polarisation_at_fermi_level_percent": -51, "list_of_orders": [{"order": "parallel spins", "energy_meV_per_magnetic_atom": 0}, {"order": "spins opposed in none of the Co1–Co2 pairs at 2.45 Å, none of the Co2–Co2 pairs at 2.46 Å, 1/4 of the Co2–Ni pairs at 2.46 Å and none of the Co1–Co2 pairs at 2.46 Å (0.4 μB on Ni)", "energy_meV_per_magnetic_atom": 136}, {"order": "spins opposed in half of the Co1–Co2 pairs at 2.45 Å, 1/3 of the Co2–Co2 pairs at 2.46 Å, 1/4 of the Co2–Ni pairs at 2.46 Å and none of the Co1–Co2 pairs at 2.46 Å (0.5 μB on Ni)", "energy_meV_per_magnetic_atom": 175}, {"order": "spins opposed in all of the Co1–Co2 pairs at 2.45 Å, none of the Co2–Co2 pairs at 2.46 Å, 1/4 of the Co2–Ni pairs at 2.46 Å and all of the Co1–Co2 pairs at 2.46 Å (0.5 μB on Ni)", "energy_meV_per_magnetic_atom": 259}]}, "structure": {"origin_choice": 2, "cell": {"a": 3.999, "b": 4.961, "c": 4.271}, "sites": [["Co", "2a", 0.25, 0.25, 0.17], ["Co", "4e", 0.25, 0.502, 0.6671], ["Ni", "2b", 0.25, 0.75, 0.1691]], "relaxed_in": "r²SCAN", "starting_structure": "a calculated one from the Alexandria database"}, "ground_state": {"method": "r²SCAN", "program": "dft", "energy_above_hull_meV_per_atom": 6}, "notes_on_the_results": {"notes": ["By their coarse meshes of k-points, the list's energies can be several meV off.", "The polarisation is averaged over about 0.1 eV, and is negative since it favours the minority spin.", "The crystal lies 6 meV per atom above another structure of this formula, one from the Materials Project in space group P6_3/mmc.", "This is the lowest state found from 26 collinear starts. The list's distances and energies, per Co or Ni atom, are from rougher runs with fewer k-points, on the structure relaxed from parallel spins. With the two compared states relaxed and with the full k-points, the best other state lies 123 meV per Co or Ni atom higher. The list leaves out further states, from +177 up."]}}